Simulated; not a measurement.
{"material": "bilayer PbF₄", "family": "bilayers of layered halides, oxides and other crystals", "design": {"layer": "PbF4"}, "joint": "bilayer PbF₄", "method": "Two layers in vacuum, at 0 K, with their atoms and lattice relaxed in r²SCAN+rVV10 (PAW, 500 eV, and 700 eV for the lattice). They are also pressed up to 1.2 Å closer and relaxed again, and the lower minimum is kept. Stiffnesses are those between the layers' centres of mass, with each plane of atoms free to move as a whole, and that for shear is the mean of two directions. The parted layers keep the joint's lattice. Where a crystal has two unlike gaps that alternate, only one is calculated. Band gaps are found on a k-mesh, where any spin–orbit shift is r²SCAN's, and any shift to HSE06 is interpolated from a mesh that may be coarser. Energies and forces have no spin–orbit coupling or dipole correction. No other stacking, magnetic order or charge-density wave is sought.", "check_against_measurements": {"summary": "The gap was compared with those of 43 bulk crystals (Crystallography Open Database), 36 of them with halogens outermost. On the 40 that gave a value it was 0.02 Å too wide on average, and 0.11 Å off in a change between two of them, against 1.0 Å for predicting none. Only three had gaps under 2 Å, which came out about 0.16 Å too narrow, and without them the error is 0.09 Å against 0.46. All but one had at most 8 atoms in a layer's cell, as only half of the list does. The comparison leaves out hydroxides, which are unchecked, and five layers with pnictogens outermost that had been compared earlier, one of which was 1.1 Å wider than its bulk crystal. The stiffnesses were compared with 13 crystals' each, nearly all from a bulk crystal's elastic constants or vibrations, which needn't be a bilayer's. A change in the shear stiffness was off by a factor of 2.3, against 2.7 for predicting none, and one in the normal stiffness by a factor of 2.6, which is no better than predicting none. Without that same pnictogen the factors are 1.5 and 1.9. The work of separation is unchecked.", "properties": {"gap between the layers": {"bar": "met", "least_change_taken_as_resolved": "0.35 Å"}}, "failed": {"normal stiffness": "an error in a change of 0.96 in the logarithm, against a bar of 0.25 and 0.88 for predicting no change"}}, "start": "The layers began as they lie in a library's structure of the crystal, in space group 139, which a learned potential had relaxed. Their gap began at 0.20 Å. Once relaxed, they were pressed 1.2 Å closer and relaxed again, which led to the same energy, within 0.002 J/m².", "spins": "The calculation has no spin polarisation.", "k_mesh": [13, 13], "values": {"normal_stiffness_GPa_per_nm": 108.5, "breathing_mode_per_cm": 48.9, "breathing_mode_share_of_rigid_motion": 1.0, "shear_stiffness_GPa_per_nm": 35.3, "shear_modes_per_cm": [27.5, 27.5], "gap_between_outermost_nuclei_angstrom": -0.095, "nearest_atoms": "F–F", "nearest_distance_angstrom": 2.88, "work_of_separation_J_per_m2": 0.425, "rigid_pull_angstrom_and_J_per_m2": [[-0.361, 0.101], [-0.181, 0.0218], [-0.001, 0.0], [0.179, 0.0152], [0.359, 0.0511], [0.539, 0.096], [0.719, 0.1424], [0.899, 0.1859], [1.079, 0.2247]], "one_layer_as_it_lies_in_the_joint": {"method": "HSE06 plus r²SCAN's spin–orbit shift", "band_gap_eV": 4.52}, "bilayer": {"method": "HSE06 plus r²SCAN's spin–orbit shift", "band_gap_eV": 4.29}}, "structure_before_relaxing": {"lattice_angstrom": [[4.3987, 0.0, 0.0], [0.0, 4.3987, 0.0], [0.0, 0.0, 22.68]], "symbols": ["Pb", "F", "F", "F", "F", "Pb", "F", "F", "F", "F"], "positions_angstrom": [[0.0, 0.0, 9.246], [0.0, 0.0, 7.252], [2.199, 0.0, 9.246], [0.0, 2.199, 9.246], [0.0, 0.0, 11.239], [2.199, 2.199, 13.434], [2.199, 2.199, 11.441], [0.0, 2.199, 13.434], [2.199, 0.0, 13.434], [2.199, 2.199, 15.428]], "layer": [0, 0, 0, 0, 0, 1, 1, 1, 1, 1]}, "structure": {"lattice_angstrom": [[4.2936, 0.0, 0.0], [0.0, 4.2936, 0.0], [0.0, 0.0, 22.68]], "symbols": ["Pb", "F", "F", "F", "F", "Pb", "F", "F", "F", "F"], "positions_angstrom": [[0.0, 0.0, 9.417], [0.0, 0.0, 7.464], [2.147, 0.0, 9.38], [0.0, 2.147, 9.38], [0.0, 0.0, 11.388], [2.147, 2.147, 13.264], [2.147, 2.147, 11.293], [0.0, 2.147, 13.301], [2.147, 0.0, 13.301], [2.147, 2.147, 15.217]], "layer": [0, 0, 0, 0, 0, 1, 1, 1, 1, 1]}, "run_times": ["r²SCAN+rVV10 relaxation of the lattice in the DFT code, 2 runs (10 atoms): 53 to 99 s each on 16 vCPUs (AMD EPYC).", "r²SCAN+rVV10 relaxation (10 atoms): 8 s on 16 vCPUs (Intel Xeon).", "r²SCAN+rVV10 relaxation, 2 runs (5 atoms): 47 s each on 4 vCPUs (AMD EPYC).", "r²SCAN+rVV10 single points, 6 runs (10 atoms): 36 to 113 s each on 16 vCPUs (AMD EPYC, Intel Xeon).", "r²SCAN+rVV10 band edges, 4 runs (5 to 10 atoms): 4 to 18 s each on 16 vCPUs (AMD EPYC, Intel Xeon).", "r²SCAN spin–orbit band edges, 2 runs (5 to 10 atoms): 22 to 30 s each on 16 vCPUs (AMD EPYC, Intel Xeon).", "HSE06 band edges, 2 runs (5 to 10 atoms): 19 to 43 s each on 16 vCPUs (AMD EPYC, Intel Xeon)."]}